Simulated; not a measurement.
{"formula": "AgCoF6", "space_group": "P-1", "property": "electronic permittivity and Born charges", "method": {"name": "HSE06 perturbation theory, with the ions held, on the structure from r²SCAN+U+rVV10 (U = 2.3 eV on Co), in its magnetic order", "program": "dft", "known_error": "In our tests of HSE06 on 15 magnetic insulators, beside four in which it gave no value or didn't finish, the electronic permittivity was typically 6% from the measured one, and no crystal's mean error was much over 10%, except in two compounds of Eu, whose values were 20 and 51% too high."}, "notes": ["The indices and the reflectance, at normal incidence, hold well below the gap and above the vibrations, and the polarisability is by Clausius and Mossotti's relation. A single permittivity is a mean over directions, and the single index and the reflectance follow from the mean electronic permittivity. The principal indices are listed lowest first, and the birefringence is their spread.", "Tensors have x along a and y in the plane of a and b, and a Born tensor is that of the atom at its site's listed position, with a row for each direction of the field. An element's sites are numbered in the structure's order.", "The structure's stability wasn't tested in HSE06.", "The remaining notes are on the crystal's structure and ground state.", "In our tests on five chlorides and bromides, the gap in r²SCAN with a U was up to 1.5 eV too narrow. We have tested no fluoride, whose gap may be several eV too narrow.", "r²SCAN+U+rVV10 can choose the wrong magnetic order, or give one to a crystal that really has none."], "caution": "Some of these results are doubtful; see the notes after them.", "structure": {"cell": {"a": 4.846, "b": 4.898, "c": 5.343, "alpha": 64.71, "beta": 89.09, "gamma": 63.6}, "sites": [["Ag", "1a", 0, 0, 0], ["Co", "1f", 0.5, 0, 0.5], ["F", "2i", 0.1056, 0.1456, 0.2536], ["F", "2i", 0.2424, 0.1749, 0.7477], ["F", "2i", 0.456, 0.4161, 0.2861]], "relaxed_in": "r²SCAN+U+rVV10 (U = 2.3 eV on Co)", "starting_structure": "a calculated one, made by putting other elements into a structure from the Materials Project or the Crystallography Open Database and relaxing it with the learned potential PET-OMat"}, "values": {"electronic_permittivity": 3.4, "refractive_index": 1.84, "principal_refractive_indices": [1.605, 1.945, 1.96], "birefringence": 0.355, "reflectance_below_the_gap": 0.088, "electronic_polarisability_Å3_per_formula_unit": 10.6, "electronic_permittivity_tensor": [[3.59, 0.42, -0.2], [0.42, 2.92, 0.35], [-0.2, 0.35, 3.68]], "born_charges_e": [{"site": "Ag", "mean": 2.79, "tensor": [[2.93, 0.86, -0.17], [0.01, 2.38, 0.31], [-0.36, 0.39, 3.06]]}, {"site": "Co", "mean": 3.68, "tensor": [[3.68, -0.55, -0.33], [0.88, 3.31, -0.01], [0.01, -0.05, 4.05]]}, {"site": "F1", "mean": -1.02, "tensor": [[-1.13, -0.41, -0.8], [-0.46, -0.77, -0.5], [-0.8, -0.48, -1.18]]}, {"site": "F2", "mean": -1.02, "tensor": [[-1.3, 0.39, 0.84], [0.28, -0.6, -0.25], [0.81, -0.29, -1.15]]}, {"site": "F3", "mean": -1.2, "tensor": [[-0.88, -0.13, 0.22], [-0.27, -1.48, 0.59], [0.17, 0.6, -1.23]]}]}, "ground_state": {"method": "r²SCAN+U+rVV10", "program": "dft", "energy_above_hull_meV_per_atom": 14, "magnetic_order": "antiferromagnetic"}, "notes_on_the_results": {"notes": ["Where the gap without exact exchange is narrow or closed, as it is here, HSE06's electronic permittivity can be far off."]}, "run_times": {"this_property": ["HSE06 single point (16 atoms, 48 k-points, spin-polarised): 5.2 min on 16 vCPUs (AMD EPYC).", "HSE06 DFPT permittivity and Born charges with their ground state (16 atoms, 48 k-points, further k-points of its own for the field's response, spin-polarised): 7.1 min on 32 vCPUs (AMD EPYC).", "Together these used 5.2 vCPU-hours."]}}